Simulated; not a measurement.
{"formula": "Bi2MgTiO6", "space_group": "P4mm", "property": "relaxed structure and formation energy", "method": {"name": "r²SCAN", "program": "dft", "known_error": "On oxides and halides in our tests, it missed measured formation enthalpies by 0.07 eV per atom and volumes by 1% on average. Its competing phases and elements may have used any of our builds. Put on one zero, their energies agreed within 0.13 meV per atom in nine of ten, but about one magnetic run in fifty ended in another state."}, "notes": ["A learned potential took the relaxation's first steps, and DFT finished it. No distortion of lower symmetry was looked for, except any that an order of spins or orbitals brings, so the crystal may be unstable against one.", "The values with spin–orbit coupling rest on a further run, with no atom moved. All the others leave it out. In our tests on four compounds of Pb, formation energies lay 0.12 eV per atom below measured enthalpies on average without the coupling, and 0.03 below with it.", "The hull is built from a list of measured and predicted phases of these elements, in the same method. Most of those were relaxed by a learned potential and then loosely by DFT, which in a few left the potential's cell as it was.", "In our tests the cohesive energies of 22 transition metals missed by 0.4 eV per atom on average, and a compound carries its elements' errors in proportion.", "Without spin–orbit coupling, which lowers free atoms of Tl, Pb, Bi and Po, the cohesive energy is too high.", "A label such as O1 counts that element's sites, in the structure's order.", "The gap in r²SCAN is typically 20 to 30% too narrow, by our tests.", "With spin–orbit coupling a gap in r²SCAN is usually too narrow, so it needn't be nearer the real one than the gap without."], "values": {"formation_energy_eV_per_atom": -2.203, "energy_above_hull_meV_per_atom": 63, "cohesive_energy_eV_per_atom": 5.0, "band_gap_eV": 1.74, "gap_is_direct": false, "least_direct_gap_eV": 2.76, "density_g_per_cm3": 7.32, "volume_Å3_per_atom": 13.3, "magnetic_order": "none", "formation_energy_with_spin_orbit_eV_per_atom": -2.107, "band_gap_with_spin_orbit_eV": 1.45, "least_direct_gap_with_spin_orbit_eV": 2.33, "dimensions_of_bonding": 3, "is_polar": true, "nearest_neighbours_Å": {"Ti–O": 1.77, "Mg–O": 1.94, "Bi–O": 2.31}, "neighbours": {"Bi": "8 O (4 at 2.31, 2 at 2.75 and 2 at 2.82 Å)", "Mg": "5 O (1 at 1.94 and 4 at 2.04 Å) [MgO₅ square pyramid]", "Ti": "5 O (1 at 1.77 and 4 at 1.93 Å) [TiO₅ square pyramid]", "O1": "1 Mg at 1.94 Å and 4 Bi at 2.75 Å", "O2": "1 Ti at 1.77 Å and 4 Bi at 2.82 Å", "O3": "1 Ti at 1.93 Å, 1 Mg at 2.04 Å and 2 Bi at 2.31 Å"}, "shortest_distances_of_other_pairs_Å": {"Bi–Ti": 3.32, "Bi–Mg": 3.34, "Bi–Bi": 3.73, "Mg–Ti": 3.73}, "lowest_mixture_of_other_formulas": [{"formula": "Bi12TiO20", "space_group": "I23", "share_of_atoms": 0.55, "formation_energy_eV_per_atom": -1.485, "structure_is_from": "the Materials Project"}, {"formula": "MgTiO3", "space_group": "R-3", "share_of_atoms": 0.417, "formation_energy_eV_per_atom": -3.241, "structure_is_from": "the Materials Project"}, {"formula": "MgO", "space_group": "Fm-3m", "share_of_atoms": 0.033, "formation_energy_eV_per_atom": -2.973, "structure_is_from": "the Materials Project"}], "energy_above_that_mixture_meV_per_atom": 63}, "structure": {"cell": {"a": 5.28, "c": 4.769}, "sites": [["Bi", "2c", 0.5, 0, 0], ["Mg", "1a", 0, 0, 0.4279], ["Ti", "1b", 0.5, 0.5, 0.4216], ["O", "1a", 0, 0, 0.8353], ["O", "1b", 0.5, 0.5, 0.7924], ["O", "4d", 0.2574, 0.2574, 0.2838]], "relaxed_in": "r²SCAN", "before_relaxation": {"source": "a calculated one from the Alexandria database", "space_group": "P4mm", "cell": {"a": 5.311, "c": 4.892}, "sites": [["Bi", "2c", 0.5, 0, 0], ["Mg", "1a", 0, 0, 0.4288], ["Ti", "1b", 0.5, 0.5, 0.4194], ["O", "1a", 0, 0, 0.8302], ["O", "1b", 0.5, 0.5, 0.7847], ["O", "4d", 0.2573, 0.2573, 0.2812]]}}, "notes_on_the_results": {"notes": ["Through its 8 O, Bi shares faces with 4 Bi, edges with 2 Mg and 2 Ti, and corners with 4 Bi, 2 Mg and 2 Ti. Through its 5 O, Mg shares edges with 4 Bi, and corners with 4 Bi and 4 Ti. Through its 5 O, Ti shares edges with 4 Bi, and corners with 4 Bi and 4 Mg.", "The strongest bonds, judged by their lengths, form layers, but the longer bonds between those, of which the shortest is Bi–O at 2.75 Å, add up to enough for the network to count as three-dimensional.", "The formation energy is relative to rhombohedral Bi, hcp Mg, ω-Ti (lower in r²SCAN than its usual form) and O₂ molecules.", "Another structure of this formula, one from the Materials Project in space group R3, lies 49 meV per atom below the crystal. That structure has a formation energy of −2.252 eV per atom and 12.6 Å³ per atom, and is listed with 10 atoms in its primitive cell. On its own mesh of k-points, that structure's gap is 3.2 eV in r²SCAN.", "No moments survive from a start with parallel spins.", "The band gap is indirect, from M to Z. The least direct gap lies at Z."]}, "run_times": {"relaxation_and_ground_state": ["The learned potential PET-MAD, first guess at the structure, which DFT may not use (10 atoms): 14 s on 4 vCPUs (AMD EPYC).", "r²SCAN single point, 2 runs (10 atoms): 9 s (48 k-points) and 14 s (72 k-points, spin-polarised) on 4 vCPUs (Intel Xeon).", "r²SCAN relaxation, 2 runs (10 atoms): 15 s (288 k-points, 2 steps) and 28 s (72 k-points, 7 steps) on 4 vCPUs (Intel Xeon).", "r²SCAN single point with band energies, 2 runs (10 atoms, 72 k-points): 10 s (bands at 10 k-points) and 14 s (bands at 54 k-points) on 4 vCPUs (Intel Xeon).", "r²SCAN+SOC single point with band energies (10 atoms, 48 k-points, bands at 11 k-points): 21 s on 4 vCPUs (Intel Xeon).", "r²SCAN+SOC single point with band energies (10 atoms, 48 k-points, with a search for the band edges over many further k-points): 6 s on 16 vCPUs (Intel Xeon).", "Together these used 9.9 vCPU-minutes."]}}